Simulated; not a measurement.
{"formula": "HfTi2O", "space_group": "Cmmm", "property": "phonon-limited electrical resistivity", "method": {"name": "Harmonic phonons and their coupling to the electrons by linear response in PBEsol, with spin–orbit coupling, and then the Boltzmann equation, whose result our own script scales to the converged plasma energy", "program": "dft", "known_error": "In our tests on 16 heavy metals it gave 0.6 to 1.3 times the measured resistivities, and typically 0.85 times."}, "notes": ["Hf and Ti are ordered here on sites with like surroundings, over which a real sample may mix them at random. The resistivity is the ordered model's. Scattering by disorder is left out, and can far outweigh the phonons', so the disordered alloy's may be many times higher.", "The mesh of phonons stands for a supercell 12 Å wide. The electrons' smearing of 0.4 eV, with which the phonons were calculated, can hide a weak charge-density wave. For the sums over the Fermi surface, the phonons and their coupling were interpolated onto a much denser mesh.", "The resistivity that is given without an axis is the inverse of the conductivity's mean over directions, the mean free path is a mean too, and the plasma energy a root mean square.", "In our tests on 19 superconductors, which were without spin–orbit coupling, λ in PBEsol missed the value inferred from experiment by a factor of 1.4 on average.", "It's in PBEsol since we don't run r²SCAN's linear response with spin–orbit coupling."], "caution": "Some of these results are doubtful; see the notes after them.", "values": {"resistivity_300K_microohm_cm": 23, "resistivity_by_axis_300K_microohm_cm": {"a": 16, "b": 26, "c": 34}, "resistivity_rise_300K_percent_per_K": 0.4, "resistivity_77K_microohm_cm": 2.4, "resistivity_of_8nm_wire_along_best_of_three_axes_300K_microohm_cm": 27, "current_weighted_mean_free_path_300K_nm": 7.5, "drude_lifetime_300K_fs": 17, "electronic_thermal_conductivity_by_wiedemann_franz_300K_W_per_m_K": 32, "plasma_energy_eV": 3.6, "plasma_energy_by_axis_eV": {"a": 4.1, "b": 3.5, "c": 3.1}, "root_mean_square_fermi_speed_1e6_m_per_s": 0.39, "states_of_both_spins_at_fermi_level_per_eV_per_atom": 0.47, "electron_phonon_coupling_lambda": 0.24, "transport_electron_phonon_coupling": 0.27, "phonon_energy_below_which_half_of_the_transport_coupling_lies_meV": 26, "phonon_energy_below_which_half_of_the_resistivity_at_77K_lies_meV": 18}, "structure": {"cell": {"a": 4.628, "b": 8.333, "c": 3.007}, "sites": [["Hf", "2a", 0, 0, 0], ["Ti", "4j", 0, 0.3275, 0.5], ["O", "2b", 0.5, 0, 0]], "relaxed_in": "r²SCAN", "starting_structure": "a calculated one, made by putting other elements into a structure from the Materials Project or the Crystallography Open Database and relaxing it with the learned potential PET-OMat"}, "ground_state": {"method": "r²SCAN", "program": "dft", "energy_above_hull_meV_per_atom": 0, "magnetic_order": "none"}, "notes_on_the_results": {"notes": ["The values aren't for the structure given, but for the one to which it relaxes again in PBEsol without spin–orbit coupling, where its volume is 2.3% smaller.", "In μΩ cm, the resistivity is 1207 times the transport coupling, λ_tr, over the square of the plasma energy in eV, times 0.90 for how fully 300 K excites the phonons, and times 1.02 for the rest: the current favours the states that scatter least, and the bands change within kT of the Fermi level. The rise with temperature and the value at 77 K are by Ziman's formula, which at 77 K lay 10 to 80% above the full Boltzmann equation in our tests.", "The wire is a square one along a, the best of three directions at right angles, whose walls scatter every electron diffusely. Wires in other directions may differ: in our two tests on cubic metals, they gave up to 7% more in NiAl, and about twice as much in ReO₃.", "The mean free path isn't scaled to the converged plasma energy, and its convergence with the mesh for the Fermi surface wasn't checked. With an eighth of the points on the mesh for the Fermi surface, the resistivity comes out within 1%, and the wire's differs by under 1%. The full mesh's density of states is within 3% of the converged one. The phonons' own mesh wasn't refined. At q = (0.5, 0.5, 0) and q = (0.5, 0.5, 0.5) in the reciprocal axes of the cell that is given, where a distortion would double the primitive cell, the phonons are merely interpolated, so an instability there could be missed."]}, "run_times": {"this_property": ["PBEsol single point (4 atoms, 150 k-points): 3 s on 4 vCPUs (Intel Xeon 6975P-C).", "PBEsol relaxation, 2 runs (4 atoms, 6 steps): 9 s (648 k-points) and 21 s (3,520 k-points) on 4 vCPUs.", "PBEsol+SOC DFPT electron–phonon coupling with its ground state, Boltzmann resistivity and Eliashberg equations (4 atoms, 864 k-points, 32-point q-mesh, 16,384-point fine k- and q-mesh): 85 min on 60 vCPUs (Intel Xeon).", "Together these used 85 vCPU-hours."]}}